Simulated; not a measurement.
{"formula": "Pd3Au3InAl2", "space_group": "P-62m", "property": "Mössbauer parameters", "of": {"nucleus": "197Au"}, "method": {"name": "r²SCAN", "program": "dft", "known_error": "Those of linear gold(I) were 11 to 38% too small, and those of square-planar gold(III) up to 1.9 mm/s off, most of all where the measured one is near zero."}, "notes": ["Spin–orbit coupling is left out, which can move the gradients at and beside Au and In. In our tests it moved some heavy elements' by next to nothing, and Bi's in Bi₂Se₃ by over half.", "Where the asymmetry is near 1, the signs and Vzz's axis say little."], "structure": {"cell": {"a": 7.368, "c": 3.133}, "sites": [["Pd", "3f", 0.3748, 0, 0], ["Au", "3g", 0.6896, 0, 0.5], ["In", "1a", 0, 0, 0], ["Al", "2d", "1/3", "2/3", 0.5]], "relaxed_in": "r²SCAN", "starting_structure": "a calculated one from the Alexandria database"}, "values": {"sites": {"Au": {"isomer_shift_mm_per_s": null, "quadrupole_splitting_mm_per_s": 0.15, "Vzz_1e21_V_per_m2": 1.27, "asymmetry": 0.86, "Vzz_axis": "at right angles to c"}}}, "ground_state": {"method": "r²SCAN", "program": "dft", "energy_above_hull_meV_per_atom": 81, "magnetic_order": "none"}, "notes_on_the_results": {"notes": ["The parameters are for atoms at rest. Velocities are for the γ ray of 77.3 keV. The splitting has the sign of eQVzz, for the ground level's tabulated quadrupole moment Q of +547 mb (Stone, IAEA, INDC(NDS)-0833, 2021).", "At Au the isomer shift comes out as +1.59 mm/s.", "At Au, a coarser mesh of k-points changes the quadrupole splitting by 0.01 mm/s.", "By Löwdin's projections in the DFT code, Au's d orbitals hold 9.65 electrons, and dxy + dx²−y² − (dxz + dyz)/2 − dz² is +0.03, with z along the axis of Vzz. These counts move charge from anions to cations, so they compare only between sites with like neighbours, and to about 0.03 electron. A positive imbalance makes Vzz more positive, but uneven p orbitals, which aren't counted, often outweigh it.", "The isomer shift is against a source in Pt, from the density at the nucleus by a straight line that is fitted to the measured shifts of 12 sites. It misses those by nearly a fifth of their range, so the shift isn't given as a value."]}, "run_times": {"this_property": ["r²SCAN single point with electric field gradients (9 atoms, 3,146 k-points): 62 s on 4 vCPUs (Intel Xeon).", "r²SCAN single point with electric field gradients on a coarser k-mesh as a check (9 atoms, 1,620 k-points): 95 s on 4 vCPUs (Intel Xeon).", "r²SCAN single point (9 atoms, 784 k-points): 49 s on 4 vCPUs (Intel Xeon).", "Together these used 14 vCPU-minutes."]}}